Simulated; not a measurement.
{"material": "amorphous Ge₂₂Te₇₈", "family": "selector and phase-change alloys", "design": {"base": "Te", "second": "Ge", "second_percent": 22, "third": null, "third_percent": 0, "fourth": null, "fourth_percent": 0}, "nominal_atomic_percent": {"Ge": 22.0, "Te": 78.0}, "method": "One cell of this glass, which learned potentials quenched from the melt and DFT then relaxed. One cell's values scatter about the glass's. The melts were cooled under a load, which was chosen to bring six trial glasses near their measured densities. So fast a quench leaves more disorder than a real glass has, and the composition may really crystallise or unmix. VASP then calculated the cells in r²SCAN+rVV10 at one k-point, without spin. A cell counts as relaxed if no force is over 0.15 eV/Å. A learned potential proposes how the ions follow a strain or a field, and directions in which it slides are pinned. That can leave one cell's modulus a fifth too high. The moduli are Voigt's averages, an upper bound. Neighbours are counted within 0.4 Å of the sum of their covalent radii but not across four-membered rings, and their means are over the atoms. The mean bond length averages each kind of bond's median. The formation energy is from the elements' crystals and molecules, whose runs had their own cutoff and k-meshes, with no correction. The electrons' responses are plain r²SCAN's. The spectrum is of independent electrons on a finer mesh, with the empty bands raised by HSE06's shift. Tauc's line is fitted where α is 100,000 to 400,000 per cm. The index is at 1550 nm, from that spectrum alone. The index leaves out the defects' absorption, below the Tauc gap or under 0.25 eV in r²SCAN. A nearly gapless cell's index can be a fifth from the others'.", "check_against_measurements": {"summary": "Against measurements on chalcogenide films and glasses, this method's mean error, and its root-mean-square error in a change, were: density 3% low and 4% (32 cases, and 1 with no value); Young's modulus 14% low and 20% (32 cases); index 7% high and 11% (18 cases); dielectric constant κ 4% high and 24% (8 cases, and 2 with no value); Tauc gap 22% low and 29% (27 cases). Over amorphous materials of all sorts, they were 1% high and 2% for 50 bond lengths, and 1% high and 13% for 53 coordination numbers. Between like materials the Tauc gap did no better than predicting no change. There were too few cases to judge dielectric constant κ. No formation energy or thermal conductivity was compared.", "properties": {"density": {"bar": "met", "least_change_taken_as_resolved": "10%"}, "Young's modulus": {"bar": "missed, with an error in a change of 20%, against a bar of 13% and 44% for predicting no change", "least_change_taken_as_resolved": "22%"}, "refractive index": {"bar": "missed, with an error in a change of 11%, against a bar of 3.5% and 22% for predicting no change", "least_change_taken_as_resolved": "13%"}, "mean bond length": {"bar": "missed, with an error in a change of 2.7% among films, against a bar of 2% and 22% for predicting no change", "least_change_taken_as_resolved": "4%"}, "mean coordination number": {"bar": "missed, with an error in a change of 13% (15% among films), against a bar of 10% and 69% for predicting no change", "least_change_taken_as_resolved": "17%"}}, "failed": {"Tauc gap, between like materials": "an error in a change of 29%, against a bar of 9% and 24% for predicting no change"}}, "atoms_in_the_cell": {"Ge": 22, "Te": 78}, "density_g_per_cm3": 5.446, "youngs_modulus_gpa": 21.261, "mean_coordination": 2.54, "mean_bond_length_angstrom": 2.717, "formation_energy_ev_per_atom": 0.087, "refractive_index": 4.843, "tauc_gap_ev": 0.523, "bulk_modulus_gpa": 15.49, "shear_modulus_gpa": 8.362, "hse06_gap_between_levels_at_gamma_ev": 0.355, "failures": ["It gave no response to a field. Its gap in r²SCAN is under 0.25 eV, which is too narrow for a finite field."], "structure_from_the_learned_potential": {"cubic_cell_side_angstrom": 15.052, "positions_angstrom": {"Ge": [[9.494, 9.821, 12.249], [2.77, 9.747, 7.49], [14.758, 4.455, 6.246], [11.569, 5.382, 6.686], [3.348, 3.035, 7.83], [1.889, 11.891, 11.061], [3.694, 9.121, 3.899], [2.251, 5.387, 10.461], [1.221, 4.258, 2.443], [12.598, 9.147, 10.178], [5.813, 7.881, 7.521], [9.929, 0.158, 7.05], [13.118, 13.778, 5.835], [4.6, 12.625, 2.093], [2.211, 12.57, 13.564], [1.934, 5.969, 14.132], [13.719, 5.607, 12.009], [5.976, 2.941, 1.14], [12.68, 3.552, 3.064], [1.241, 11.64, 4.698], [0.619, 8.813, 12.139], [4.827, 3.898, 12.578]], "Te": [[10.087, 11.649, 4.127], [9.957, 0.835, 12.548], [10.423, 10.81, 10.049], [13.733, 6.84, 6.429], [6.557, 6.093, 3.187], [5.103, 3.476, 3.537], [7.363, 8.843, 2.26], [12.49, 12.701, 0.802], [4.868, 0.074, 3.098], [9.113, 3.269, 4.441], [8.161, 2.485, 9.747], [7.274, 11.82, 3.476], [8.89, 11.841, 13.795], [4.343, 8.986, 9.47], [14.903, 0.416, 6.669], [13.747, 1.241, 2.45], [1.698, 0.717, 12.267], [4.772, 9.431, 1.42], [10.413, 8.91, 3.945], [13.06, 3.778, 9.998], [4.022, 12.965, 9.748], [8.708, 12.9, 7.316], [1.688, 10.756, 0.335], [11.585, 12.719, 13.246], [7.516, 8.139, 12.104], [3.901, 2.517, 10.447], [9.268, 5.929, 5.661], [7.415, 3.707, 12.781], [1.056, 2.005, 1.14], [2.092, 0.196, 4.964], [11.704, 0.522, 8.875], [12.517, 3.05, 5.751], [1.111, 9.096, 3.787], [6.229, 11.204, 9.868], [7.14, 5.127, 0.378], [11.496, 8.24, 12.98], [7.982, 1.907, 7.002], [10.35, 4.275, 2.132], [6.232, 0.442, 10.18], [1.92, 4.047, 4.956], [12.493, 12.869, 8.234], [14.076, 5.607, 2.42], [9.853, 8.185, 7.673], [9.553, 6.131, 12.744], [3.074, 5.702, 1.393], [5.942, 10.725, 13.843], [1.902, 12.817, 2.254], [10.909, 8.707, 1.193], [13.396, 10.018, 7.565], [11.05, 14.97, 4.708], [7.664, 9.404, 6.526], [4.084, 2.212, 14.495], [4.329, 10.949, 5.731], [6.539, 5.791, 8.956], [0.327, 14.316, 14.172], [3.071, 9.516, 12.611], [14.952, 7.57, 14.334], [8.266, 13.475, 10.039], [4.043, 6.514, 12.63], [14.036, 10.8, 11.844], [13.617, 11.989, 4.088], [0.7, 3.622, 8.574], [0.768, 11.36, 7.986], [1.027, 14.346, 10.055], [4.773, 13.233, 14.463], [7.57, 0.837, 1.32], [0.329, 7.333, 10.018], [12.078, 4.211, 13.787], [9.848, 1.833, 0.205], [10.874, 5.286, 9.219], [4.359, 6.945, 5.344], [6.714, 14.151, 5.044], [13.3, 10.061, 1.017], [3.88, 0.57, 7.024], [0.888, 4.112, 12.569], [2.108, 7.232, 7.139], [5.582, 4.177, 6.952], [12.55, 1.561, 12.968]]}}, "structure_relaxed_by_dft": {"cubic_cell_side_angstrom": 15.214, "positions_angstrom": {"Ge": [[9.506, 9.945, 12.231], [2.84, 9.885, 7.505], [14.91, 4.507, 6.314], [11.676, 5.514, 6.741], [3.363, 3.017, 8.018], [2.173, 12.281, 11.481], [3.627, 9.139, 3.888], [2.173, 5.481, 10.694], [1.244, 4.324, 2.502], [12.704, 9.298, 10.185], [5.943, 7.859, 7.418], [10.137, 0.156, 7.13], [13.346, 13.929, 5.953], [4.573, 12.535, 2.34], [2.568, 12.977, 13.904], [1.811, 6.212, 14.355], [13.715, 5.634, 12.176], [6.091, 2.766, 1.204], [12.895, 3.538, 3.121], [1.147, 11.583, 4.609], [0.45, 8.994, 12.223], [4.817, 4.064, 12.93]], "Te": [[10.129, 11.759, 4.229], [10.302, 0.111, 13.003], [10.52, 11.089, 10.151], [13.871, 6.895, 6.381], [6.548, 5.979, 3.335], [5.17, 3.442, 3.552], [7.482, 9.039, 2.435], [12.426, 13.061, 0.792], [4.94, 15.075, 3.241], [9.352, 3.258, 4.51], [8.201, 2.493, 9.855], [7.457, 12.049, 3.343], [8.752, 11.865, 13.902], [4.5, 9.009, 9.359], [15.05, 0.521, 6.765], [14.095, 1.286, 2.586], [1.677, 0.941, 12.322], [4.851, 9.464, 1.565], [10.482, 9.052, 3.822], [13.138, 3.896, 10.131], [4.114, 13.015, 9.814], [8.907, 13.043, 7.386], [1.693, 11.001, 0.235], [11.745, 12.94, 13.225], [7.499, 8.26, 12.07], [3.92, 2.663, 10.625], [9.415, 5.951, 5.56], [7.5, 3.745, 12.965], [1.143, 2.081, 1.156], [2.085, 0.138, 5.099], [11.922, 0.521, 8.926], [12.619, 3.135, 5.862], [1.064, 9.123, 3.505], [6.334, 11.29, 9.841], [7.223, 4.978, 0.394], [11.43, 8.363, 13.06], [8.187, 1.922, 7.104], [10.497, 4.102, 2.087], [6.245, 0.49, 10.236], [1.912, 4.052, 5.015], [12.75, 12.988, 8.35], [14.212, 5.624, 2.388], [9.878, 8.216, 7.725], [9.442, 6.227, 12.794], [3.087, 5.75, 1.347], [6.106, 10.791, 13.956], [1.904, 12.936, 2.259], [10.964, 8.884, 1.004], [13.764, 10.209, 7.674], [11.258, 15.082, 4.777], [7.74, 9.508, 6.542], [4.284, 2.012, 14.656], [4.31, 11.04, 5.595], [6.73, 5.758, 8.822], [0.586, 14.632, 14.399], [2.942, 9.74, 12.477], [15.074, 7.895, 14.548], [8.27, 13.636, 10.087], [3.818, 6.929, 12.815], [14.161, 11.028, 11.738], [13.736, 12.151, 4.126], [0.74, 3.694, 8.651], [0.946, 11.448, 8.356], [1.028, 14.457, 10.297], [5.152, 13.304, 14.987], [7.791, 0.779, 1.698], [0.11, 7.355, 10.232], [12.009, 4.086, 13.93], [10.069, 1.724, 0.467], [11.03, 5.527, 9.295], [4.271, 6.948, 5.342], [6.792, 14.19, 5.226], [13.26, 10.448, 0.876], [3.912, 0.552, 7.112], [0.834, 4.253, 12.867], [2.039, 7.441, 7.068], [5.556, 4.102, 6.978], [12.726, 1.573, 13.061]]}}, "run_times": ["melt and quench on a learned NEP in LAMMPS, and an anneal on PET-MAD-S 1.6, 6 runs (100 atoms): 692 to 1,194 s each on 4 vCPUs (AMD EPYC, Intel Xeon).", "r²SCAN+rVV10 relaxation in VASP, 6 runs (100 atoms): 1,185 to 2,951 s each on 16 vCPUs (AMD EPYC, Intel Xeon).", "r²SCAN response to a field in VASP, with no result, 3 runs: 76 to 128 s each on 16 vCPUs (Intel Xeon).", "r²SCAN+rVV10 elastic constants in VASP, 6 runs (100 atoms): 833 to 1,439 s each on 16 vCPUs (AMD EPYC, Intel Xeon).", "HSE06 levels in VASP, 4 runs (100 atoms): 172 to 254 s each on 16 vCPUs (AMD EPYC, Intel Xeon).", "r²SCAN optical spectrum in VASP, 4 runs (100 atoms): 440 to 545 s each on 16 vCPUs (AMD EPYC, Intel Xeon).", "r²SCAN response to a field in VASP (100 atoms): 3,956 s on 16 vCPUs (AMD EPYC)."]}